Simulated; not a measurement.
{"formula": "BaRhRuO6", "space_group": "P312", "property": "dielectric response", "method": {"name": "PBEsol+U (U = 3.5 eV on Rh and 3.5 eV on Ru) perturbation theory, at 0 K, in its magnetic order", "program": "dft", "known_error": "In our tests of PBEsol on magnetic insulators, nearly all with a U, the electronic permittivity was typically 17% above the measured one (17 crystals, whose mean errors ran from 5 to 40%), and the static one typically 15% off, mostly too high, and at worst by about 43% (19, many measured at room temperature), but no tested crystal had a moment on a 4d or 5d metal."}, "notes": ["The remaining notes are on the crystal's structure and ground state.", "The ground state leaves out spin–orbit coupling, which is strong on Rh and Ru, and can change or remove the moments, and with them the order and any gap.", "r²SCAN can choose the wrong magnetic order, or give one to a crystal that really has none."], "caution": "Some of these results are doubtful; see the notes after them.", "structure": {"cell": {"a": 5.246, "c": 5.595}, "sites": [["Ba", "1a", 0, 0, 0], ["Rh", "1d", "1/3", "2/3", 0.5], ["Ru", "1f", "2/3", "1/3", 0.5], ["O", "6l", 0.3936, 0.0052, 0.3091]], "relaxed_in": "r²SCAN", "starting_structure": "a calculated one from the Alexandria database"}, "values": {"static_permittivity": null, "electronic_permittivity": null, "ionic_permittivity": null, "refractive_index": null, "principal_refractive_indices": null, "birefringence": null, "reflectance_below_the_gap": null, "electronic_polarisability_Å3_per_formula_unit": null, "static_permittivity_tensor": null, "electronic_permittivity_tensor": null, "born_charges_e": null, "infrared_active_frequencies_cm-1": null, "permittivity_that_each_adds": null, "other_optical_frequencies_cm-1": null, "highest_polar_longitudinal_frequency_cm-1": null}, "ground_state": {"method": "r²SCAN", "program": "dft", "energy_above_hull_meV_per_atom": 21, "magnetic_order": "antiferromagnetic"}, "notes_on_the_results": {"notes": ["In r²SCAN the gap is under 0.3 eV, so the crystal was relaxed again in PBEsol+U, with a U of 3.5 eV on Rh and 3.5 eV on Ru. These results are for that crystal, and the structure that is given is the one from which it began. The new cell is 1.7% smaller, and its gap on the k-mesh is 0.15 eV.", "The numbers that follow are only as calculated, and are too unsure to count as results. In PBEsol+U the gap is only 0.09 eV, under our limit of 0.1 eV, below which the response to a field may not be converged.", "The k-mesh may be coarse for the vibrations. It wasn't refined further, since a small error in their forces would change the static permittivity by under 4%.", "Electronic permittivity ε∞, with the ions held: 27.04 in the plane of a and b and 5.17 along c, with a mean of 19.75. Well below the gap and above the vibrations, the mean gives a refractive index of 4.444, and the birefringence is 2.927, with the lower index for a field along c. The least direct gap is only 0.29 eV in PBEsol+U, whose gaps are usually too narrow, so the electronic permittivity and the figures that grow with it may be too large. In our tests r²SCAN's ε∞ was 7% above measurement in GaAs, but 29% in Cu₂O, whose band edge has d states.", "Born charges in e, as means over directions: Ba +2.90 (principal values +2.33, +2.33 and +4.06), Rh +4.49 (principal values +1.72, +5.88 and +5.88), Ru +5.37 (principal values +2.79, +6.67 and +6.67), O −2.13 (principal values −3.88, −1.69 and −0.81).", "Static permittivity, with the ions free and the cell held: 35.9 in the plane of a and b and 12.6 along c, with a mean of 28.2. Of the 8.42 that the ions add to the mean permittivity, 2.40 comes from the vibration at 538 cm⁻¹ (kinetic energy 89% O), 1.96 from that at 89 cm⁻¹ (68% Ba, 11% Rh, 10% Ru and 10% O) and 1.95 from that at 96 cm⁻¹ (60% Ba and 27% O). The polar vibrations' mean frequency, weighted by what each adds and taken over inverse squares, is 132 cm⁻¹.", "Optical vibrations at Γ, without the longitudinal shift, in cm⁻¹: 89* (×2), 96*, 204*, 216* (×2), 228*, 293* (×2), 299, 331* (×2), 466* (×2), 512* (×2), 532*, 538* (×2), 560*, 577, 578* (×2), 639. Those marked * are infrared-active. The lowest optical vibration's kinetic energy is 68% Ba, 11% Rh, 10% Ru and 10% O, and the highest one's 100% O. With the field that a long polar wave brings, the polar vibrations reach 621 cm⁻¹ at most, so the highest frequency is still the 639 of one that isn't polar.", "The remaining notes are on the crystal's structure and ground state.", "Without a U, the gap in r²SCAN of a compound with moments on an open d shell can be several times too narrow."]}, "run_times": {"this_property": ["PBEsol+U single point, 13 runs (18 atoms, spin-polarised): from 5 s (32 k-points, light settings) to 17 s (192 k-points) on 4 vCPUs, summing to 2.5 min.", "PBEsol+U single point (18 atoms, 500 k-points, spin-polarised): 9 s on 16 vCPUs (AMD EPYC).", "PBEsol+U search for the lowest filling of the orbitals, 2 runs (18 atoms, 12 k-points, spin-polarised, light settings): 5 to 37 s each on 4 vCPUs (AMD EPYC).", "PBEsol+U relaxation (18 atoms, 196 k-points, spin-polarised, 5 steps): 10 s on 16 vCPUs (AMD EPYC).", "PBEsol+U single point with band energies, 3 runs (18 atoms, 500 k-points, spin-polarised): from 20 s (bands at 69 k-points) to 26 s (bands at 17 k-points) on 16 vCPUs (Intel Xeon), summing to 66 s.", "PBEsol+U DFPT Γ-point phonons, permittivity and Born charges with their ground state (18 atoms, 196 k-points, 324-point k-mesh for the density and further k-points of its own for the field's response, spin-polarised): 9.2 min on 32 vCPUs (AMD EPYC).", "Together these used 5.5 vCPU-hours."]}}